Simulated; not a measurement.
{"formula": "Sc5Sn3", "space_group": "P6_3/mcm", "property": "relaxed structure and ground state", "method": {"name": "r²SCAN", "program": "VASP 6.6.1", "in_general": "The crystal is relaxed with density functional theory in VASP, a plane-wave PAW code, using r²SCAN, a meta-GGA functional, with spin. DFT starts from a learned potential's guess (PET-MAD or PET-OMat) where that lies near the starting structure, and from the starting structure too where the guess goes far. A few collinear magnetic orders are tried wherever a moment survives, and the relaxation keeps the starting symmetry unless such an order lowers it. All this is at 0 K, for perfectly ordered crystals, without zero-point energy, spin–orbit coupling, a Hubbard U or long-range dispersion forces. VASP gives the energies, forces and stresses, and our own optimiser moves the atoms and the cell, with the stress corrected for the finite cutoff.", "caveats": ["Grey tin, the reference for Sn, really lies about 0.02 eV per atom below white tin, the metal (Mehl et al., arXiv:2010.07168), and r²SCAN makes that 0.13. So a metal's formation energy can be about 0.1 eV too high for each Sn atom, as our fit to measured intermetallics also finds, with a wide scatter. That changes its energy above competing phases only as far as elemental Sn is one of those competing phases."]}, "notes": ["Grey tin, the reference for Sn, really lies about 0.02 eV per atom below white tin, the metal (Mehl et al., arXiv:2010.07168), and r²SCAN makes that 0.13. So a metal's formation energy can be about 0.1 eV too high for each Sn atom, as our fit to measured intermetallics also finds, with a wide scatter. That changes its energy above competing phases only as far as elemental Sn is one of those competing phases."], "values": {"volume_Å3_per_atom": 23.42, "density_g_per_cm3": 5.15, "formation_energy_eV_per_atom": -0.749, "cohesive_energy_eV_per_atom": 4.47, "band_gap_eV": 0.0, "magnetic_order": "ferromagnetic", "net_spin_moment_μB_per_formula_unit": 0.35, "largest_atomic_spin_moment_μB": 0.05}, "structure": {"cell": {"a": 8.425, "c": 6.096}, "sites": [["Sc", "4d", "1/3", "2/3", 0], ["Sc", "6g", 0.2371, 0, 0.25], ["Sn", "6g", 0.606, 0, 0.25]], "relaxed_in": "r²SCAN", "starting_structure": "a measured one from the Crystallography Open Database", "before_relaxation": {"space_group": "P6_3/mcm", "cell": {"a": 8.35, "c": 6.055}, "sites": [["Sc", "4d", "1/3", "2/3", 0], ["Sc", "6g", 0.2376, 0, 0.25], ["Sn", "6g", 0.6049, 0, 0.25]]}}, "measured": ["Measured at an unlisted temperature: a = 8.350 Å and c = 6.055 Å (Derkach et al., Zeitschrift für Kristallographie - New Crystal Structures 212, 290, 1997; COD 8104090). The relaxed volume is 2.5% larger. In the measured cell, the relaxed fractional coordinates put every atom within 0.01 Å of its measured place."], "notes_on_the_results": {"notes": ["Relaxed Sc₅Sn₃: space group P6_3/mcm, 16 atoms in the primitive cell, 23.42 Å³ per atom, 5.15 g/cm³", "Neighbours: Sc1 has 6 Sn at 3.01 Å and 8 Sc (2 at 3.05 and 6 at 3.62 Å). Sc2 has 5 Sn (2 at 2.89, 1 at 3.11 and 2 at 3.32 Å) and 10 Sc (2 at 3.46, 4 at 3.62 and 4 at 3.64 Å). Sn has 9 Sc at 2.89 to 3.32 Å and 2 Sn at 3.53 Å.", "Formation energy: −0.749 eV per atom, from hcp Sc (space group P6_3/mmc, ferromagnetic in r²SCAN, unlike the real metal; the moments lower it by about 40 meV per atom) and grey Sn (space group Fd-3m).", "Cohesive energy: 4.47 eV per atom, from free atoms. The elements' own are Sc 4.02, Sn 3.22. These all leave out spin–orbit coupling, which usually lowers a free atom's energy more than a bound one's, and so would probably lower the crystal's cohesive energy by up to about 0.13 eV per atom.", "Magnetism: undecided, since no order with opposed spins was tried. The results here are for parallel spins, which make it ferromagnetic, with a net moment of 0.35 μB per formula unit (μ₀M = 0.022 T). The moments within atomic spheres, whose radii are about 0.4 of each atom's shortest bond and so grow with it, are Sc1 0.05, Sc2 0.04 μB. DFT often gives a metal weak moments that the real one lacks, so these may not be real.", "This is the lowest state found from two collinear starts. On the structure relaxed from parallel spins, rougher runs with fewer k-points give the states these energies in meV per Sc: parallel, 0; no moments, +1.1. With the full k-points, and relaxed only where that promised a gain, the best other state lies 0.2 meV per Sc higher.", "Band gap (r²SCAN): none, so it is a metal. The density of states at the Fermi level, averaged over about 0.1 eV, is 0.61 per eV per atom. Its spin polarisation is 1%, in favour of the majority spin."]}, "run_times": {"this_calculation": ["VASP, r²SCAN single point, 3 runs (16 atoms, light settings): from 11 min (96 k-points) to 28 min (96 k-points, spin-polarised) on 4 vCPUs (AMD EPYC), summing to 54 min.", "VASP, r²SCAN single point, 3 runs (16 atoms, 175 k-points): from 10 min to 24 min (spin-polarised) on 16 vCPUs (AMD EPYC), summing to 56 min.", "The learned potential PET-OMat, finite-difference Hessian to precondition DFT's relaxation (16 atoms): 8 s on 4 vCPUs (AMD EPYC).", "VASP, r²SCAN relaxation (16 atoms, 80 k-points, spin-polarised, 4 steps): 48 min on 16 vCPUs (AMD EPYC).", "VASP, r²SCAN single point with band energies (16 atoms, 175 k-points, bands at 64 k-points, spin-polarised): 60 min on 16 vCPUs (AMD EPYC).", "Together these used 47 vCPU-hours."]}}